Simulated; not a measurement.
{"step": "N2H4* + Cl* → NH2NH* + HCl*", "covered_by": "Cl*, 4 in the cell, or 4.0 a nm²", "face": "Rh(111)", "about": "Part of a network of reactions for the thermal atomic layer deposition of Rh on itself. The slab was cut from the crystal at rev-vdW-DF2's lattice (a = 3.811 Å), and is 6.6 Å thick, with its lowest 50% of atoms held. In rev-vdW-DF2's tests of this slab with Cl, CO and an adatom, a finer k-mesh than the energies' moved an energy of adsorption by up to 0.01 eV (0.6%), a wider cell (where the site was the same) by 0.04 eV (2.1%), and more held layers by 0.06 eV (3.0%), where the percentages are of those energies' mean size. The clean slab has no moment in rev-vdW-DF2, but r²SCAN+rVV10 has a magnetic state that is 3 meV an atom lower, which isn't used.", "method": "Plane-wave PAW DFT in our DFT code. rev-vdW-DF2 made the structures and vibrations, from starts that learned potentials proposed, and r²SCAN+rVV10, optB88-vdW and RPBE are single points on those structures. optB88-vdW is close kin to rev-vdW-DF2, so their agreement shows little. RPBE has no dispersion, so it binds large fragments too weakly, to the slab and to each other. A star marks what is adsorbed. Energies are electronic, with no zero-point energy unless they say so. PET-MAD ran with D3 dispersion. The slab is Rh64, with its lowest 32 atoms held, in a cell of 1.01 nm² by 22.5 Å, with a dipole correction. Its k-mesh is 2×2 shifted for structures and 3×3 shifted for energies, which are extrapolated from a Gaussian smearing of 0.2 eV. Each energy had a search for lower electronic states. rev-vdW-DF2's also tested for a magnet, and the other methods have spin only where it found one. In a bond or a structure the slab's atoms are marked (s) and the layer's (l), and z is from the slab's highest atom under the layer alone. Atoms count as bonded within 1.22 times the sum of their covalent radii plus 0.1 Å, and hollows of different stacking aren't told apart. Wavenumbers are with the slab held still, so by the reduced mass the stretch of a bond to one of its atoms is too low, by up to about half where that atom is much the lighter. The layer is held still too, so the stretch of a heavy atom's bond to one of its light atoms can be several times too low. The layer's copies are spectators, and whatever the equation names is added to them. Every structure has that same count, which stay whole on the slab but are arranged anew, and its energy is taken against the layer alone, as its own search arranged it, which needn't be the lowest way. What is added can squeeze the spectators into the rest of a small cell, which can cost more than on a wide face at this coverage. Only a metal atom that is added, bare or in a complex, may bond to spectators, and not if one of its ligands is their like. Any other bond to one counts as another species, and so as another step. Whether such a layer would form, or last at a process's temperature, isn't tested here. Each reactant and product is at its lowest found, in a cell of its own with the whole layer.", "the_layer_alone_in_rev-vdW-DF2": {"copies_by_their_bonds": {"Cl to 3 Rh": 4}}, "search": "The learned potential PET-MAD began 18 scans and 40 guesses with the bonds half made, tried tops in 96 further arrangements of the spectators, and refined the lowest. DFT tried 3 of its lowest paths, and a lower one may exist. Moves between sites, of the spectators too, are taken to be faster than the step.", "known_errors": ["Against 15 barriers of small molecules on Ru, Rh, Ir and NiAl, derived from measurements (three are those of functionals that match molecular beams, one of them RPBE), the mean absolute error was 0.41 eV (46% of the mean size) in rev-vdW-DF2, 0.50 (55%) in r²SCAN+rVV10, 0.35 (39%) in optB88-vdW and 0.16 (18%) in RPBE. On average rev-vdW-DF2 put the 7 from the gas 0.56 eV (77%) too low, the 5 splittings on the surface 0.29 eV (31%) too low and the 3 recombinations 0.28 eV (22%) too high. In rev-vdW-DF2, 29 differences between them of over 0.2 eV (0.87 on average) were 58% off, and 86% had the right sign. So rev-vdW-DF2 missed our pass mark (0.2 eV and 25%, with differences under 50% off and 85% right in sign). RPBE met it. Trends between faces are barely tested. No measured case had a halogen, a precursor or a large ligand, or was on Mo or a silicide.", "That check is of clean faces. Among spectators only two values were checked, water's binding among O on Ru and CO's barrier to burning among O on Rh (with 0.44 of a layer, against the measured 0.5), and the mean absolute error was 0.18 eV (20% of the mean size) in rev-vdW-DF2, 0.33 (37%) in r²SCAN+rVV10, 0.18 (21%) in optB88-vdW and 0.27 (30%) in RPBE. These are too few for a pass.", "A lower arrangement may exist. A fragment that is no step's reactant has seldom had such a start.", "Of 161 random states and tops on covered faces, a search twice as long from another seed found one lower by over 0.1 eV for 29 (18%), by 1.12 eV at most, and only a higher one for 25. It found one for 1 of the 2 that had none.", "In 14 random cases with no spin in the narrower cells, VASP's r²SCAN+rVV10 gave the saddles' heights over their two ends within 0.008 eV of this program's on average (1.0% of their mean size), and 0.04 eV at worst."], "outcome": "The top is a saddle that was converged on DFT's forces, with a negative curvature along its mode. DFT relaxations from its two sides gave the structures before and after it. Those could stop at 0.05 eV/Å, so either may be a shelf and no true minimum.", "top_above_the_reactants_eV": {"covered": {"rev-vdW-DF2": 1.31, "r²SCAN+rVV10": 1.42, "optB88-vdW": 1.26, "RPBE": 1.17, "range": "0.25 eV, 19% of their mean size (0.16 eV without RPBE)"}, "clean": {"rev-vdW-DF2": 1.49, "r²SCAN+rVV10": 1.63, "optB88-vdW": 1.42, "RPBE": 1.22}}, "top_above_the_products_eV": {"covered": {"rev-vdW-DF2": 0.26, "r²SCAN+rVV10": 0.26, "optB88-vdW": 0.24, "RPBE": 0.23, "range": "0.03 eV, 12% of their mean size (0.02 eV without RPBE)"}, "clean": {"rev-vdW-DF2": 0.38, "r²SCAN+rVV10": 0.4, "optB88-vdW": 0.33, "RPBE": 0.22}}, "reaction_energy_eV": {"covered": {"rev-vdW-DF2": 1.05, "r²SCAN+rVV10": 1.15, "optB88-vdW": 1.02, "RPBE": 0.94, "range": "0.21 eV, 20% of their mean size (0.13 eV without RPBE)", "signs": "agree"}, "clean": {"rev-vdW-DF2": 1.12, "r²SCAN+rVV10": 1.23, "optB88-vdW": 1.09, "RPBE": 1.0}}, "rise_of_the_top_from_the_clean_face_eV": {"rev-vdW-DF2": 0.09, "r²SCAN+rVV10": 0.06, "optB88-vdW": 0.04, "RPBE": 0.35, "range": "0.31 eV, 230% of their mean size (0.05 eV without RPBE)", "signs": "agree"}, "rates": {"about": "By transition-state theory, at kT/h over the highest in free energy of the top and the two sides, with no tunnelling, diffusion or count of equivalent paths. Where two fragments meet, a constant is per site, and is to be multiplied by both coverages. The adsorbate's atoms vibrate harmonically on a rigid slab, with imaginary modes and those under 50 cm⁻¹ raised to that, which understates the entropy of what is loosely bound. They leave out the layer's own vibrations and the entropy of its arrangements.", "°C": [200, 300, 400], "forward": {"rev-vdW-DF2_zero_point_change_to_the_top_eV": -0.17, "rev-vdW-DF2_prefactor_over_the_top_at_300_°C_per_s": "5.2e+13", "log10_rate_constant_per_s": {"rev-vdW-DF2": [1.5, 3.7, 5.3], "r²SCAN+rVV10": [0.3, 2.7, 4.4], "optB88-vdW": [1.9, 4.1, 5.6], "RPBE": [2.9, 4.9, 6.3], "range": [2.6, 2.2, 1.9], "range_without_RPBE": [1.6, 1.4, 1.2]}}, "backward": {"rev-vdW-DF2_zero_point_change_to_the_top_eV": -0.02, "rev-vdW-DF2_prefactor_over_the_top_at_300_°C_per_s": "1.0e+13", "log10_rate_constant_per_s": {"rev-vdW-DF2": [10.5, 11.0, 11.3], "r²SCAN+rVV10": [10.4, 10.9, 11.3], "optB88-vdW": [10.7, 11.1, 11.4], "RPBE": [10.8, 11.3, 11.6], "range": [0.4, 0.4, 0.3], "range_without_RPBE": [0.3, 0.2, 0.1]}}}, "in_rev-vdW-DF2": {"apart": {"N2H4*": "N to 1 Rh (×2)", "Cl*": "Cl to 3 Rh", "HCl*": "Cl to 1 Rh", "NH2NH*": "N to 2 Rh; N to 1 Rh"}, "along_the_path": {"before": {"eV_against_the_top_on_the_structures_mesh": -1.4, "parting_N1–H2_Å": 1.04, "forming_H2–Cl7_Å": 2.22, "bonded": "N to 1 Rh (×2); Cl to 1 Rh"}, "top": {"eV_against_the_top_on_the_structures_mesh": 0.0, "parting_N1–H2_Å": 3.74, "forming_H2–Cl7_Å": 1.3, "bonded": "N to 1 Rh (×2); Cl to 1 Rh"}, "after": {"eV_against_the_top_on_the_structures_mesh": -0.02, "parting_N1–H2_Å": 4.39, "forming_H2–Cl7_Å": 1.31, "bonded": "N to 1 Rh (×2); Cl to 1 Rh"}}, "at_the_top": {"bonds_to_the_slab_Å": {"N1–Rh(s)": [2.03], "N4–Rh(s)": [2.11], "Cl7–Rh(s)": [2.61]}, "own_bonds_Å": {"N1–H3": 1.03, "N1–N4": 1.44, "N4–H5": 1.03, "N4–H6": 1.03, "H2–Cl7": 1.3}, "bader_charge_e": -0.0, "bader_charges_e": {"N1": -0.56, "H2": 0.3, "H3": 0.35, "N4": -0.65, "H5": 0.4, "H6": 0.4, "Cl7": -0.23}, "work_function_eV": {"the_layer_alone": 5.21, "with_it": 4.58}, "wavenumbers_cm-1": "175i 75 80 99 144 200 205 362 389 458 611 669 860 1072 1137 1377 1536 2685 3272 3282 3368", "to_the_nearest_spectators_Å": ["H6–Cl(l) 2.55", "H2–Cl(l) 2.88", "Cl7–Cl(l) 3.40"], "structure_Å": "N1 0.00 0.00 2.01; H2 -3.25 1.75 2.63; H3 -0.17 -0.96 2.33; N4 1.42 0.18 2.04; H5 1.63 1.11 2.43; H6 1.91 -0.55 2.57; Cl7 -2.21 2.53 2.62; Rh(s) -0.59 0.14 0.07; Rh(s) 2.04 0.16 0.02; Rh(s) -2.00 2.48 0.02; Cl(l) 2.08 -3.00 1.90; Cl(l) -6.03 1.71 1.89; Cl(l) 0.74 4.05 1.87"}}, "doubts": ["Some of these results are doubtful; see the notes after them."], "notes_on_the_results": {"doubts": ["In rev-vdW-DF2 1 of 5 starts of HCl* didn't stay as they were. The lowest of those became Cl* + H*, 0.71 eV below the given state, which may be short-lived."]}, "run_times": ["a search for a fragment's layers with the learned potential PET-MAD (80 atoms): 1,320 s on 16 vCPUs (AMD EPYC).", "anneals by molecular dynamics, and relaxations with a learned potential, and not DFT (68 atoms): 90 s on one shared H100.", "relaxations with a learned potential, and not DFT (68 atoms): 1 s on one shared H100.", "rev-vdW-DF2 relaxation of a slab in our DFT code, 4 runs (68 atoms): 31 to 46 s each on 16 vCPUs (AMD EPYC).", "rev-vdW-DF2 single point on a slab in our DFT code, with a search for lower electronic states, 3 runs (68 to 75 atoms): 21 to 1,107 s each on 16 vCPUs (AMD EPYC, Intel Xeon).", "a search for a fragment's poses with the learned potential PET-MAD (70 atoms): 148 s on 16 vCPUs (AMD EPYC).", "a search for a step's saddles with the learned potential PET-MAD, 2 runs (71 to 75 atoms): 2,552 to 2,843 s each on 16 vCPUs (AMD EPYC).", "a search for a fragment's poses among spectators with the learned potential PET-MAD (74 atoms): 308 s on 16 vCPUs (Intel Xeon).", "rev-vdW-DF2 search for a saddle and its ends in our DFT code, with the learned potential PET-MAD choosing the steps (75 atoms): 810 s on 16 vCPUs (AMD EPYC).", "r²SCAN+rVV10 single point on a slab in our DFT code, with a search for lower electronic states, 2 runs (68 to 75 atoms): 103 to 226 s each on 16 vCPUs (AMD EPYC).", "optB88-vdW single point on a slab in our DFT code, with a search for lower electronic states, 2 runs (68 to 75 atoms): 36 to 66 s each on 16 vCPUs (AMD EPYC).", "RPBE single point on a slab in our DFT code, with a search for lower electronic states, 2 runs (68 to 75 atoms): 30 to 84 s each on 16 vCPUs (AMD EPYC, Intel Xeon).", "rev-vdW-DF2 force constants of an adsorbate by finite differences in our DFT code, 2 runs (75 atoms): 309 to 754 s each on 16 vCPUs (AMD EPYC, Intel Xeon)."]}